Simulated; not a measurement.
{"formula": "Ag5Bi2F12", "space_group": "C2/m", "property": "magnetic ground state among collinear orders", "method": {"name": "r²SCAN", "program": "dft", "known_error": "On insulators without a U in our tests, it told rightly whether a magnet has a net moment or is an antiferromagnet in 124 of 135, missed measured ordered moments by 0.4 μB on average, and gave an order to 9 of 22 that really have none. Its competing phases and elements may have used any of our builds. Put on one zero, their energies agreed within 0.13 meV per atom in nine of ten, but about one magnetic run in fifty ended in another state."}, "notes": ["The moments are spins alone, and a site's is that within a sphere whose radius is about 0.4 of its atom's shortest bond.", "A label such as Ag1 counts that element's sites, in the structure's order.", "The values with spin–orbit coupling rest on a further run, with no atom moved and the spins started along c. All the others leave it out."], "caution": "Some of these results are doubtful; see the notes after them.", "values": {"magnetic_order": "ferromagnetic", "kind_of_order_is_decided_in_this_method": false, "net_moment_μB_per_formula_unit": 1.0, "magnetisation_T": 0.043, "site_moments_μB": {"Ag1": 0.39, "Ag2": 0.08, "F3": 0.1}, "with_spin_orbit": {"sizes_of_spin_moments_μB": {"Ag": {"from": 0.02, "to": 0.39}}, "net_spin_moment_μB_per_formula_unit": 0.98}, "without_it_on_the_same_k_points": {"sizes_of_spin_moments_μB": {"Ag": {"from": 0.02, "to": 0.39}}, "net_spin_moment_μB_per_formula_unit": 1.0}, "list_of_orders": [{"order": "spins opposed in none of the Ag1–Ag1 pairs at 5.50 Å and all at 9.08 Å", "energy_meV_per_magnetic_atom": -0.3}, {"order": "parallel spins", "energy_meV_per_magnetic_atom": 0}, {"order": "spins opposed in half of the Ag1–Ag1 pairs at 5.50 Å and none at 9.08 Å", "energy_meV_per_magnetic_atom": 3.0}, {"order": "spins opposed in half of the Ag1–Ag1 pairs at 5.50 Å and all at 9.08 Å", "energy_meV_per_magnetic_atom": 3.1}, {"order": "spins opposed in all of the Ag1–Ag1 pairs at 5.50 Å and all at 9.08 Å", "energy_meV_per_magnetic_atom": 4.5}]}, "structure": {"cell": {"a": 7.981, "b": 7.58, "c": 9.079, "beta": 95.97}, "sites": [["Ag", "2a", 0, 0, 0], ["Ag", "4i", 0.3126, 0, 0.1668], ["Ag", "4i", 0.3135, 0, 0.8475], ["Bi", "4h", 0, 0.2416, 0.5], ["F", "4i", -0.0847, 0, 0.3635], ["F", "4i", 0.4566, 0, 0.6419], ["F", "8j", 0.1052, 0.2209, -0.1067], ["F", "8j", 0.2692, 0.3125, 0.6388]], "relaxed_in": "r²SCAN", "starting_structure": "a calculated one from the Alexandria database"}, "ground_state": {"method": "r²SCAN", "program": "dft", "energy_above_hull_meV_per_atom": 78}, "notes_on_the_results": {"notes": ["By their coarse meshes of k-points, the list's energies can be several meV off.", "The crystal's relaxation moved far from the starting structure.", "The magnetic order is undecided, since the lowest states are too close to rank with confidence. One of them has opposed spins and no net moment, and the values are for another.", "No state is clearly lower than this one, of those found from 12 collinear starts. The list's distances and energies, per magnetic atom, are from rougher runs with fewer k-points, on the structure relaxed from parallel spins. With the full k-points, and relaxed only where that promised a gain, the best other state lies 0.3 meV per magnetic atom lower. That is so slight that parallel spins are shown by convention. The gap depends on the order: in r²SCAN and on the same k-points, another state, with opposed spins and no net moment, has a gap that is 0.06 eV wider. The list leaves out further states, from +3.7 up. The atoms that count as magnetic here are 1/5 of the Ag.", "Without a U, the gap in r²SCAN of a compound with moments on an open d shell can be several times too narrow."]}}